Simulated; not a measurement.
{"formula": "HgFe(SCN)4", "space_group": "I-4", "property": "phonon spectrum", "method": {"name": "harmonic phonons by finite displacements in r²SCAN", "program": "The DFT code for the forces and phonopy 4.13 for the dynamical matrices, with our own scripts for the force constants, their interpolation and the sums", "known_error": "In our tests of r²SCAN on magnetic insulators, mostly with a U, the highest optical frequency at Γ, without any longitudinal shift, was typically 1% from the measured one and at worst 35% (17 crystals), and the entropy, which lacks the spins' part, up to 22% too low (4). Those tests had phonopy's usual interpolation, and not this one, which hasn't been tested against measurement. It's least sure for the softest sound waves, which it can make too stiff or too soft, and so for the displacements, above all in layers, chains or molecules."}, "notes": ["The force constants are from frozen waves at 6 distinct wavevectors, on a superlattice that is at least 8 Å across. One further wave was calculated apart, and the interpolation doesn't use it.", "Its magnetic state has less symmetry than its space group, as has any distortion that comes with it, which can split modes, and where it makes two kinds of one named point, the softer is listed.", "The LO–TO splitting is from Born charges and ε∞ found by perturbation theory with PBEsol+U, on the crystal as relaxed in PBEsol+U, with a U of 3.5 eV on Fe, so the longitudinal modes and the highest frequency are less sure than the rest.", "The optical frequencies at Γ are without the shift of the longitudinal modes.", "On a superlattice under 10 Å across the displacements may be off by 5% or more, since it has few of the long waves on which they rest.", "The sums over the modes are given whether or not the crystal survives to each temperature, and leave out anharmonicity, thermal expansion and the spins' part.", "An instability between the calculated wavevectors could be missed, as could a weak one to a uniform strain.", "The Debye temperature is that of a Debye spectrum with the same mean frequency, and can lie far from the usual one, which rests on the sound waves.", "Wavevectors q are in the reciprocal axes of the conventional cell. After ≡ comes the shortest equivalent one.", "The values leave out spin–orbit coupling.", "The remaining notes are on the crystal's structure and ground state.", "r²SCAN can choose the wrong magnetic order, or give one to a crystal that really has none."], "caution": "The crystal's structure or ground state is in some doubt; see the notes after the results.", "structure": {"cell": {"a": 11.229, "c": 4.492}, "sites": [["Hg", "2a", 0, 0, 0], ["Fe", "2c", 0, 0.5, 0.25], ["C", "8g", 0.0747, 0.2751, 0.8852], ["N", "8g", 0.045, 0.3603, 0.015], ["S", "8g", 0.119, 0.1582, 0.6993]], "relaxed_in": "r²SCAN", "starting_structure": "a calculated one from the Materials Project"}, "values": {"has_imaginary_modes": false, "highest_frequency_cm-1": 2178, "optical_frequencies_at_gamma_cm-1": [31, 60, 63, 64, 72, 73, 83, 98, 128, 134, 153, 162, 162, 163, 175, 193, 203, 215, 217, 225, 282, 298, 300, 449, 450, 456, 457, 464, 466, 475, 478, 830, 830, 831, 833, 2132, 2142, 2148, 2163], "highest_longitudinal_frequency_at_gamma_cm-1": 2173, "frequencies_at_zone_boundary_cm-1": {"q = (1/2, 1/2, 0)": [18, 26, 40, 42, 44, 52, 70, 72, 75, 77, 97, 128, 133, 153, 154, 160, 172, 179, 193, 206, 214, 217, 228, 281, 300, 307, 449, 450, 456, 458, 463, 468, 476, 478, 829, 831, 832, 834, 2135, 2139, 2156, 2170], "q = (0, 0, 1) ≡ (1, 0, 0)": [21, 24, 26, 36, 63, 64, 64, 71, 75, 77, 89, 130, 135, 154, 159, 162, 166, 169, 196, 209, 219, 224, 224, 285, 300, 302, 449, 449, 456, 457, 464, 467, 476, 479, 830, 831, 832, 833, 2138, 2143, 2148, 2178], "q = (1/2, 0, 1/2)": [31, 33, 36, 41, 46, 52, 67, 74, 77, 78, 105, 106, 114, 148, 157, 167, 173, 186, 194, 203, 213, 218, 223, 288, 296, 299, 448, 450, 453, 458, 464, 466, 477, 477, 829, 831, 833, 834, 2142, 2146, 2147, 2156]}, "dispersion_cm-1": {"(ζ, 0, 0)": {"ζ = 0": [0, 0, 0, 31, 63, 63, 64, 72, 75, 83, 98, 129, 134, 153, 162, 162, 170, 175, 193, 206, 215, 218, 225, 282, 298, 316, 449, 450, 456, 457, 464, 467, 475, 478, 830, 831, 831, 834, 2132, 2143, 2163, 2173], "ζ = 1/2*": [16, 18, 29, 41, 52, 61, 68, 70, 75, 80, 96, 128, 135, 154, 157, 164, 169, 176, 192, 209, 214, 220, 226, 282, 298, 311, 449, 450, 456, 457, 464, 468, 476, 479, 830, 831, 831, 834, 2135, 2139, 2156, 2175], "ζ = 1": [21, 24, 26, 36, 63, 64, 64, 71, 75, 77, 89, 130, 135, 154, 159, 162, 166, 169, 196, 209, 219, 224, 224, 285, 300, 302, 449, 449, 456, 457, 464, 467, 476, 479, 830, 831, 832, 833, 2138, 2143, 2148, 2178]}, "(ζ, ζ, 0)": {"ζ = 0": [0, 0, 0, 31, 61, 64, 64, 73, 74, 83, 98, 129, 134, 153, 162, 162, 170, 175, 193, 203, 215, 220, 225, 282, 299, 315, 449, 450, 456, 457, 464, 467, 475, 478, 830, 831, 831, 833, 2132, 2145, 2163, 2171], "ζ = 1/4*": [14, 18, 26, 34, 54, 61, 67, 71, 75, 81, 98, 128, 133, 153, 158, 165, 169, 179, 192, 204, 216, 221, 224, 282, 299, 314, 450, 450, 455, 457, 464, 467, 476, 478, 830, 831, 832, 834, 2133, 2144, 2159, 2171], "ζ = 1/2": [18, 26, 40, 42, 45, 54, 68, 72, 77, 78, 98, 128, 133, 154, 157, 164, 170, 181, 192, 205, 217, 222, 224, 281, 299, 314, 450, 450, 455, 457, 464, 467, 476, 479, 829, 831, 832, 834, 2135, 2142, 2156, 2171]}, "(0, 0, ζ)": {"ζ = 0": [0, 0, 0, 34, 60, 63, 64, 72, 73, 85, 98, 128, 134, 158, 162, 163, 166, 175, 194, 203, 215, 217, 225, 293, 298, 300, 450, 450, 456, 458, 464, 466, 476, 478, 830, 831, 831, 833, 2142, 2143, 2148, 2163], "ζ = 1/2*": [31, 32, 32, 44, 48, 49, 67, 75, 76, 78, 106, 108, 113, 147, 155, 173, 174, 180, 192, 204, 215, 218, 223, 288, 296, 299, 448, 450, 454, 458, 465, 466, 477, 477, 829, 831, 832, 834, 2143, 2145, 2148, 2156], "ζ = 1": [21, 24, 26, 36, 63, 64, 64, 71, 75, 77, 89, 130, 135, 154, 159, 162, 166, 169, 196, 209, 219, 224, 224, 285, 300, 302, 449, 449, 456, 457, 464, 467, 476, 479, 830, 831, 832, 833, 2138, 2143, 2148, 2178]}}, "density_of_states": {"bin_width_cm-1": 200, "percent_of_modes": [45, 17, 19, 0, 10, 0, 0, 0, 0, 0, 10]}, "mean_frequency_cm-1": 458, "mean_frequency_by_element_cm-1": {"Hg": 55, "Fe": 205, "C": 744, "N": 556, "S": 240}, "debye_temperature_of_the_mean_frequency_K": 879, "widest_gap_cm-1": 1297, "branch_groups": [{"branches": 13, "range_cm-1": [0, 135], "kinetic_energy_percent": {"S": 37, "N": 23, "Hg": 21, "C": 11}}, {"branches": 10, "range_cm-1": [144, 228], "kinetic_energy_percent": {"S": 43, "N": 38, "C": 14}}, {"branches": 3, "range_cm-1": [281, 316], "kinetic_energy_percent": {"Fe": 55, "S": 34}}, {"branches": 6, "range_cm-1": [448, 468], "kinetic_energy_percent": {"C": 71, "N": 22}}, {"branches": 2, "range_cm-1": [475, 479], "kinetic_energy_percent": {"C": 72, "N": 20}}, {"branches": 4, "range_cm-1": [828, 835], "kinetic_energy_percent": {"N": 41, "S": 34, "C": 24}}, {"branches": 4, "range_cm-1": [2132, 2178], "kinetic_energy_percent": {"C": 59, "N": 41}}], "zero_point_energy_meV_per_atom": 85.3, "vibrational_free_energy_meV_per_atom": {"50 K": 84, "100 K": 80, "200 K": 63, "298 K": 38, "600 K": -72, "1000 K": -271}, "vibrational_entropy_J_per_K_mol_atoms": {"50 K": 5.1, "100 K": 11.2, "200 K": 20.7, "298 K": 27.6, "600 K": 41.8, "1000 K": 53.2}, "isochoric_heat_capacity_J_per_K_mol_atoms": {"50 K": 6.5, "100 K": 11.2, "200 K": 16.1, "298 K": 18.6, "600 K": 21.6, "1000 K": 23.2}, "isochoric_specific_heat_at_298_K_J_per_g_K": 0.533, "mean_on_site_force_constant_N_per_m": {"Hg": 67, "Fe": 201, "C": 760, "N": 631, "S": 219}, "rms_displacement_along_one_axis_at_298_K_Å": {"Hg": 0.196, "Fe": 0.189, "C": 0.185, "N": 0.208, "S": 0.201}, "rms_displacement_along_one_axis_at_0_K_Å": {"Hg": 0.049, "Fe": 0.058, "C": 0.074, "N": 0.084, "S": 0.07}, "rms_displacement_by_axis_at_298_K_Å": {"Hg": {"c": 0.238, "perpendicular to c": 0.172}, "Fe": {"c": 0.222, "perpendicular to c": 0.169}, "C": {"c": 0.206, "perpendicular to c": 0.174}, "N": {"c": 0.232, "perpendicular to c": 0.194}, "S": {"c": 0.214, "perpendicular to c": 0.194}}}, "ground_state": {"method": "r²SCAN", "program": "dft", "energy_above_hull_meV_per_atom": 298, "magnetic_order": "ferromagnetic", "kind_of_order_is_decided_in_this_method": false}, "notes_on_the_results": {"notes": ["For the interpolation, each force constant, apart from the dipoles' part, which is summed by Ewald's method, is shared among its pair's periodic images, with weights that fall as the seventh power of their distance, and the shares are then adjusted to meet Born and Huang's conditions of rotational invariance and zero stress. That leaves the modes at the superlattice's own wavevectors as they were calculated.", "Calculated apart, the lowest mode is 10 cm⁻¹ at q = (1/3, 0, 0), where the interpolation gives 11.", "The zone's boundary is listed only where a wave doubles the cell. The softest mode there has 82% of its kinetic energy on Hg and 14% on S, and moves the atoms mostly along c. Hg moves furthest.", "The forces are those of its calculated ferromagnetic order at 0 K.", "The dispersion's lines are in the reciprocal axes of the conventional cell, and run from Γ up to the wave that doubles the primitive cell. A point with * is interpolated, which is least sure for the lowest branches, and can make a real mode imaginary, or an imaginary one real. At ζ = 0 the longitudinal modes have their shift for that direction. On a superlattice under 10 Å across, a low mode with * can be off by half or more, as one was in our test of HfVGe. The moments make some equivalent directions unlike. Each line is only one of those, and its indices don't say which.", "The remaining notes are on the crystal's structure and ground state.", "The magnetic order is undecided, since the lowest states are too close to rank with confidence.", "The gap depends on the order: in r²SCAN and on the same k-points, another state, with opposed spins and no net moment, has a gap that is 0.06 eV wider.", "A distortion to a lower symmetry strains the crystal by up to 0.2% and shifts atoms by up to 0.06 Å, which is averaged out in the structure that is given.", "Without a U, the gap in r²SCAN of a compound with moments on an open d shell can be several times too narrow."]}, "run_times": {"this_property": ["r²SCAN single point, 215 runs (spin-polarised): from 20 s (14 atoms, 192 k-points) to 9.8 min (84 atoms, 30 k-points) on 16 vCPUs, summing to 8.0 h.", "PBEsol+U single point, 4 runs (spin-polarised): from 16 s (28 atoms, 18 k-points) to 70 s (28 atoms, 75 k-points) on 16 vCPUs (Intel Xeon), summing to 2.3 min.", "PBEsol+U search for the lowest filling of the orbitals (28 atoms, 6 k-points, spin-polarised, light settings): 4.9 min on 4 vCPUs (Intel Xeon).", "PBEsol+U relaxation (28 atoms, 18 k-points, spin-polarised, 9 steps): 94 s on 16 vCPUs (Intel Xeon).", "PBEsol+U single point with band energies, 3 runs (14 atoms, 162 k-points, spin-polarised): from 45 s (bands at 156 k-points) to 59 s (bands at 83 k-points) on 16 vCPUs (Intel Xeon), summing to 2.6 min.", "PBEsol+U DFPT permittivity and Born charges with their ground state (14 atoms, 72 k-points, further k-points of its own for the field's response, spin-polarised): 4.2 min on 16 vCPUs (Intel Xeon).", "phonopy, phonon spectrum and thermal properties from given force constants (14 atoms): 5 s on 4 vCPUs (AMD EPYC).", "phonopy, phonon spectrum and thermal properties from given force constants (14 atoms): 42 s on 1 vCPU (Intel Xeon).", "phonopy, phonon density of states from given force constants (14 atoms): 16 s on 1 vCPU (Intel Xeon).", "phonopy, phonon dispersion from given force constants (14 atoms): 1 s on 1 vCPU (Intel Xeon).", "Together these used 131 vCPU-hours."]}}